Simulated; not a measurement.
{"material": "amorphous SiO₂/largely crystalline HfO₂ with an oxide layer of 50% W and 50% Yb, at 10.9×10¹⁴ cations/cm²", "family": "thinner and thicker dipole layers between amorphous silica and largely crystalline hafnia", "design": {"dopant": "Yb", "codopant": "W", "share": 50, "cations": 12}, "added_cations_1e14_per_cm2": {"W": 5.44, "Yb": 5.44}, "method": "Learned potentials made this structure. NEP89 quenched the two films, and PET-MAD relaxed them, and then, with every mass set to 25 u, melted the middle of the stack at 5000 K, held it at 3200 K for 4.5 ps, cooled it to 1400 K in 9 ps and then to 100 K, and relaxed it. r²SCAN in VASP at 420 eV (PAW, Γ point, dipole correction) then relaxed it for up to 12 steps, towards 0.12 eV/Å. Atoms tagged 0 stayed where the potentials put them, and those tagged 2 moved as one body. A threshold shift is the vacuum step of a blank, which is the same stack with a layer of HfO₂, less this stack's. The learned potential is poor for open 4f shells, so it melted Lu in place of Yb, and only the DFT relaxation tells the two apart. There Yb is trivalent, with its 4f electrons held in the core, so their levels are left out of the gap. Our DFT code has no PAW file of Eu, Gd or Yb with 4f in the core, so VASP calculated these cells. The undoped ones are our DFT code's. The blank's layer has as many cations as this one. What HSE06 adds to the blank is taken from a blank with eight. No cell was tested for whether bonds still join the silica to the hafnia.", "check_against_measurements": "At this dose the method failed its check. With La, Al and Y, mean shifts from the blank were 0.37 V off, where predicting no shift gives 0.29, though the three came out in the measured order. From the stack with no layer, which wasn't the check's zero, they were 0.20 V off. The measured values were interpolated or scaled from other doses, and the other elements and quantities are unchecked at this one. No measured shift was compared for W. No measured shift was compared for Yb.", "limits": "There is no silicon channel, gate metal or fixed charge, and the layer was put at the interface by hand. The potentials have no explicit long-range electrostatics. PET-MAD's energies favour large dipoles more than r²SCAN's do, so it probably exaggerates differences between layers. The slab's free faces can set its gap. The melt's height is fixed by an assumed volume for each oxide, which the added thickness mostly repeats.", "note": "This is one small glass. Its step scatters from glass to glass by 0.6 to 1.2 V, depending on the layer, so only the mean of many is a prediction. A state's shares are of its weight inside VASP's PAW spheres, and another division would give other shares.", "zero_of_the_shifts": "The blank only adds HfO₂ to HfO₂, which should shift nothing, yet its vacuum step lies 0.41 ± 0.05 V from that of the stack with no layer, for an unknown cause. So the zero of these shifts is unsure by about that much, and those from the blank were mostly more negative than the measured ones. This layer's mean shift is negative from the blank and positive from the stack with no layer, so the calculation doesn't show which way it moves a threshold.", "threshold_shift_of_all_cells_V": {"mean": -0.281, "standard_error": 0.092, "cells": 128, "mean_from_the_stack_with_no_layer": 0.129}, "r2SCAN": {"vacuum_step_hafnia_less_silica_eV": -0.385, "slab_gap_eV": 2.385, "highest_filled_state_shares": {"O": 0.95, "Si": 0.0, "Hf": 0.05, "W": 0.0, "Yb": 0.0}, "lowest_empty_state_shares": {"O": 0.27, "Si": 0.02, "Hf": 0.0, "W": 0.69, "Yb": 0.02}, "threshold_shift_V": -1.364, "largest_force_left_eV_per_angstrom": 0.188, "dopants": {"W": {"effective_coordination_number": 4.12, "oxygen_bond_angstrom": 1.808, "share_of_its_oxygens_on_Si": 0.4, "share_of_its_oxygens_on_Hf": 0.12}, "Yb": {"effective_coordination_number": 5.31, "oxygen_bond_angstrom": 2.202, "share_of_its_oxygens_on_Si": 0.44, "share_of_its_oxygens_on_Hf": 0.15}}, "Si_O_Si_bridges": 37, "oxygens_on_one_Si": 22, "O_O_bonds": 0}, "structure_from_the_learned_potentials": {"cell_angstrom": [10.5, 10.5, 32.0], "elements": "O Si O O O Si Si Si Si O O Si O O O O Si O O O O O O Si O Si O O O O O Si O O O O Si O O Si O O Si O Si Si O O O Si Si Si Si O Si Si O Si O O O Si Si O O O O O O O O O O Hf O O O Hf Hf Hf O O O Hf O O O O Hf Hf Hf Hf O Hf Hf O O O O O Hf Hf O O O Hf Hf Hf O O O O O O O Hf O O O O O O O Hf O O Hf Hf Hf O O Hf O O O O Hf O O O O O O Hf O W W O O Yb O O O O W O O O O O O O O O O O O Yb W Yb O Yb Yb Yb W O O O O O O O W", "tags": "100111011111110000011000110101110111101010111000010100011101000001110001222211122121211111112122112221212221222211121112211212122111221122112212111111111111111111111111111111111111111", "positions_angstrom": [[5.216, 8.2, 12.253], [4.524, 10.298, 6.019], [1.972, 4.996, 6.565], [3.433, 0.055, 10.041], [3.306, 5.351, 11.164], [6.29, 3.616, 12.297], [3.104, 3.962, 7.136], [10.169, 6.327, 14.104], [6.1, 8.945, 11.08], [0.847, 8.214, 10.648], [2.128, 8.592, 12.965], [10.199, 0.699, 11.066], [3.202, 2.692, 10.421], [7.226, 3.64, 10.95], [4.598, 0.019, 7.657], [3.506, 0.895, 5.356], [0.924, 6.164, 7.031], [7.426, 4.479, 6.413], [9.435, 8.549, 8.729], [3.115, 7.106, 16.149], [5.608, 5.02, 12.776], [1.912, 10.171, 6.961], [0.801, 6.593, 8.6], [9.848, 1.529, 6.364], [1.014, 6.21, 14.977], [0.71, 8.57, 12.237], [3.828, 8.836, 5.795], [7.984, 2.098, 15.819], [4.62, 3.964, 6.468], [4.365, 9.003, 17.298], [7.869, 6.26, 12.647], [10.373, 7.493, 9.573], [3.237, 8.404, 8.314], [5.372, 6.757, 14.932], [0.231, 3.308, 15.616], [6.78, 7.735, 17.052], [2.719, 1.211, 10.913], [7.57, 10.186, 7.613], [10.191, 5.027, 12.94], [2.565, 8.672, 6.84], [9.047, 0.291, 10.001], [9.697, 3.078, 6.77], [2.406, 5.707, 15.611], [7.605, 8.38, 10.997], [7.982, 6.812, 11.184], [2.15, 1.126, 6.239], [9.974, 0.565, 7.677], [9.91, 5.659, 6.647], [6.497, 2.114, 7.0], [2.854, 4.246, 10.126], [7.138, 0.727, 6.429], [6.72, 2.392, 14.802], [8.919, 4.444, 7.118], [8.658, 4.427, 8.737], [4.135, 9.626, 8.942], [7.274, 4.584, 9.621], [5.431, 8.954, 9.631], [7.246, 7.581, 18.634], [6.092, 4.233, 8.615], [1.127, 1.147, 10.444], [2.488, 2.455, 7.135], [8.942, 10.105, 8.495], [6.124, 3.7, 7.071], [1.508, 7.546, 6.357], [8.492, 1.073, 5.584], [9.437, 6.55, 10.488], [5.416, 3.142, 15.275], [6.974, 6.074, 10.131], [3.309, 4.565, 8.601], [6.03, 0.002, 5.483], [0.724, 1.404, 5.507], [5.182, 2.506, 12.423], [3.603, 2.773, 24.826], [5.353, 3.89, 25.107], [0.106, 5.3, 24.625], [5.346, 5.261, 26.576], [2.121, 3.406, 19.188], [7.11, 0.293, 22.522], [7.1, 5.44, 22.569], [7.106, 1.307, 26.217], [7.103, 0.05, 24.635], [0.09, 1.763, 20.905], [1.852, 0.01, 26.589], [5.352, 2.845, 21.32], [7.1, 8.024, 24.818], [5.272, 9.416, 22.999], [1.864, 9.413, 22.939], [5.856, 7.806, 19.41], [1.841, 8.201, 21.212], [3.582, 0.356, 22.521], [0.079, 5.61, 22.431], [1.803, 2.916, 21.17], [3.591, 5.301, 24.625], [8.878, 2.883, 21.215], [8.856, 3.888, 25.11], [8.85, 5.263, 26.577], [1.845, 1.468, 22.734], [5.442, 6.656, 22.393], [8.858, 0.011, 26.587], [5.353, 0.011, 26.59], [5.35, 9.141, 25.117], [3.551, 5.609, 22.503], [3.6, 0.049, 24.633], [3.591, 9.472, 20.989], [0.105, 2.774, 24.828], [3.596, 6.552, 26.211], [1.853, 3.891, 25.114], [0.123, 0.374, 22.51], [0.105, 0.051, 24.629], [0.099, 8.025, 24.821], [5.357, 2.454, 26.636], [1.845, 7.704, 26.64], [8.819, 4.166, 22.952], [0.168, 7.031, 20.922], [7.068, 1.718, 20.974], [3.604, 1.304, 26.217], [8.854, 1.458, 22.715], [8.518, 8.367, 19.152], [5.368, 4.128, 22.98], [1.856, 2.453, 26.644], [5.351, 7.701, 26.639], [3.43, 6.828, 20.686], [7.075, 9.233, 21.224], [7.098, 6.554, 26.206], [0.037, 4.244, 21.023], [7.096, 5.3, 24.621], [5.212, 8.292, 21.217], [8.851, 9.142, 25.113], [0.105, 1.302, 26.217], [3.635, 1.777, 20.996], [1.667, 9.512, 16.25], [9.058, 8.363, 21.104], [7.107, 2.775, 24.823], [8.846, 7.704, 26.638], [7.089, 4.293, 20.945], [1.863, 4.207, 22.882], [1.849, 9.142, 25.114], [3.598, 8.024, 24.826], [4.258, 9.6, 14.493], [5.364, 1.42, 22.802], [1.85, 5.262, 26.587], [8.854, 2.454, 26.644], [8.947, 9.437, 22.945], [0.099, 6.556, 26.21], [6.981, 8.74, 14.313], [4.981, 7.329, 16.582], [5.816, 9.786, 13.64], [2.454, 4.724, 16.898], [8.42, 3.169, 19.011], [3.718, 2.952, 13.925], [10.227, 7.609, 13.107], [3.701, 4.277, 21.041], [0.19, 9.557, 20.966], [0.02, 1.373, 17.377], [7.103, 4.277, 18.582], [5.411, 3.68, 19.056], [4.901, 5.942, 17.639], [1.114, 4.218, 10.376], [6.194, 10.377, 11.856], [7.146, 4.446, 16.847], [3.21, 5.106, 14.325], [2.692, 0.695, 18.226], [2.728, 1.74, 15.354], [1.868, 6.74, 22.723], [10.476, 10.067, 12.193], [8.623, 6.706, 22.288], [8.97, 6.129, 15.092], [2.17, 10.441, 14.24], [2.627, 9.526, 17.716], [1.936, 2.59, 17.208], [1.931, 8.49, 18.971], [4.029, 6.438, 12.773], [3.458, 5.034, 19.065], [7.123, 5.528, 14.457], [9.829, 1.83, 15.832], [1.622, 3.211, 12.862], [10.471, 0.706, 14.642], [9.738, 2.174, 11.774], [7.623, 6.0, 18.948], [7.391, 3.36, 13.604], [6.406, 0.882, 14.317], [2.867, 1.016, 12.502], [0.301, 3.69, 11.916]]}, "structure_after_r2SCAN": {"cell_angstrom": [10.5, 10.5, 32.0], "elements": "O Si O O O Si Si Si Si O O Si O O O O Si O O O O O O Si O Si O O O O O Si O O O O Si O O Si O O Si O Si Si O O O Si Si Si Si O Si Si O Si O O O Si Si O O O O O O O O O O Hf O O O Hf Hf Hf O O O Hf O O O O Hf Hf Hf Hf O Hf Hf O O O O O Hf Hf O O O Hf Hf Hf O O O O O O O Hf O O O O O O O Hf O O Hf Hf Hf O O Hf O O O O Hf O O O O O O Hf O W W O O Yb O O O O W O O O O O O O O O O O O Yb W Yb O Yb Yb Yb W O O O O O O O W", "tags": "100111011111110000011000110101110111101010111000010100011101000001110001222211122121211111112122112221212221222211121112211212122111221122112212111111111111111111111111111111111111111", "positions_angstrom": [[5.293, 8.284, 12.214], [4.524, 10.298, 6.019], [1.972, 4.996, 6.565], [3.428, 0.049, 10.038], [3.38, 5.334, 11.154], [6.38, 3.578, 12.266], [3.104, 3.962, 7.136], [10.148, 6.361, 14.032], [6.177, 9.013, 11.027], [0.867, 8.267, 10.622], [2.13, 8.747, 12.941], [10.179, 0.727, 11.062], [3.223, 2.686, 10.404], [7.306, 3.644, 10.921], [4.598, 0.019, 7.657], [3.506, 0.895, 5.356], [0.924, 6.164, 7.031], [7.426, 4.479, 6.413], [9.435, 8.549, 8.729], [3.134, 7.281, 15.803], [5.692, 4.978, 12.735], [1.912, 10.171, 6.961], [0.801, 6.593, 8.6], [9.848, 1.529, 6.364], [1.018, 6.175, 14.839], [0.717, 8.642, 12.213], [3.828, 8.836, 5.795], [8.026, 2.09, 15.798], [4.62, 3.964, 6.468], [4.278, 9.191, 17.32], [7.883, 6.314, 12.632], [10.393, 7.512, 9.575], [3.237, 8.404, 8.314], [5.476, 6.871, 14.712], [0.243, 3.385, 15.613], [6.714, 8.165, 16.863], [2.742, 1.216, 10.92], [7.57, 10.186, 7.613], [10.135, 5.028, 12.897], [2.565, 8.672, 6.84], [9.04, 0.328, 9.976], [9.697, 3.078, 6.77], [2.465, 5.823, 15.428], [7.659, 8.406, 10.936], [8.011, 6.833, 11.164], [2.15, 1.126, 6.239], [9.974, 0.565, 7.677], [9.91, 5.659, 6.647], [6.497, 2.114, 7.0], [2.88, 4.242, 10.129], [7.138, 0.727, 6.429], [6.781, 2.419, 14.783], [8.919, 4.444, 7.118], [8.658, 4.427, 8.737], [4.135, 9.626, 8.942], [7.282, 4.597, 9.61], [5.458, 8.984, 9.604], [7.301, 7.886, 18.395], [6.092, 4.233, 8.615], [1.138, 1.164, 10.49], [2.488, 2.455, 7.135], [8.942, 10.105, 8.495], [6.124, 3.7, 7.071], [1.508, 7.546, 6.357], [8.492, 1.073, 5.584], [9.467, 6.55, 10.478], [5.478, 3.222, 15.176], [6.994, 6.093, 10.11], [3.309, 4.565, 8.601], [6.03, 0.002, 5.483], [0.724, 1.404, 5.507], [5.259, 2.481, 12.356], [3.643, 3.189, 24.569], [5.393, 4.306, 24.851], [0.146, 5.716, 24.369], [5.386, 5.677, 26.32], [2.165, 3.74, 19.007], [7.143, 0.695, 22.281], [7.123, 5.828, 22.315], [7.146, 1.723, 25.96], [7.143, 0.466, 24.378], [0.131, 2.157, 20.696], [1.892, 0.427, 26.332], [5.377, 3.222, 21.095], [7.14, 8.44, 24.561], [5.304, 9.807, 22.751], [1.909, 9.809, 22.711], [6.0, 7.934, 19.333], [1.862, 8.554, 21.047], [3.626, 0.725, 22.27], [0.099, 5.993, 22.205], [1.846, 3.29, 20.977], [3.631, 5.717, 24.369], [8.935, 3.266, 21.0], [8.896, 4.305, 24.854], [8.889, 5.679, 26.321], [1.89, 1.838, 22.487], [5.473, 7.044, 22.197], [8.898, 0.427, 26.33], [5.393, 0.428, 26.334], [5.39, 9.558, 24.861], [3.59, 5.995, 22.27], [3.64, 0.465, 24.377], [3.626, 9.832, 20.738], [0.145, 3.19, 24.571], [3.636, 6.968, 25.954], [1.893, 4.307, 24.857], [0.156, 0.761, 22.273], [0.144, 0.467, 24.373], [0.139, 8.441, 24.564], [5.397, 2.87, 26.38], [1.885, 8.12, 26.384], [8.842, 4.571, 22.702], [0.179, 7.428, 20.766], [7.11, 2.146, 20.77], [3.644, 1.72, 25.96], [8.893, 1.848, 22.477], [8.553, 8.712, 18.913], [5.43, 4.511, 22.725], [1.896, 2.869, 26.387], [5.391, 8.117, 26.382], [3.473, 7.212, 20.514], [7.093, 9.668, 20.969], [7.138, 6.97, 25.95], [0.086, 4.63, 20.806], [7.136, 5.716, 24.365], [5.258, 8.655, 21.003], [8.891, 9.558, 24.857], [0.145, 1.718, 25.961], [3.683, 2.154, 20.777], [1.688, 9.674, 16.211], [9.07, 8.757, 20.874], [7.147, 3.191, 24.566], [8.886, 8.12, 26.381], [7.142, 4.731, 20.638], [1.906, 4.591, 22.652], [1.889, 9.558, 24.857], [3.638, 8.44, 24.57], [4.47, 9.438, 14.625], [5.396, 1.802, 22.558], [1.89, 5.678, 26.331], [8.894, 2.87, 26.387], [8.965, 9.835, 22.7], [0.139, 6.972, 25.954], [7.26, 8.865, 14.158], [4.959, 7.68, 16.271], [5.948, 9.793, 13.595], [2.584, 4.887, 16.735], [8.518, 3.477, 18.814], [3.786, 3.012, 13.831], [10.265, 7.62, 13.026], [3.745, 4.645, 20.823], [0.212, 9.935, 20.76], [0.092, 1.388, 17.35], [7.178, 4.574, 18.382], [5.451, 4.023, 18.846], [4.925, 6.338, 17.408], [1.154, 4.235, 10.387], [6.295, 10.44, 11.802], [7.174, 4.569, 16.614], [3.271, 5.156, 14.177], [2.693, 0.991, 18.199], [2.807, 1.847, 15.296], [1.9, 7.103, 22.521], [10.398, 10.084, 12.172], [8.604, 7.102, 22.013], [8.963, 6.203, 15.042], [2.276, 10.495, 14.278], [2.586, 9.794, 17.722], [1.958, 2.79, 17.125], [1.818, 8.704, 18.889], [4.206, 6.436, 12.713], [3.54, 5.343, 18.841], [7.13, 5.508, 14.46], [9.889, 1.856, 15.808], [1.62, 3.221, 12.89], [10.596, 0.792, 14.579], [9.714, 2.191, 11.76], [7.78, 6.308, 18.494], [7.483, 3.327, 13.557], [6.38, 0.924, 14.302], [2.954, 1.043, 12.505], [0.302, 3.694, 11.91]]}, "run_times": ["melt and quench of 2 cells with the learned potential PET-MAD, 64 runs (183 atoms): 2,363 to 5,221 s each on 4 vCPUs (AMD EPYC, Intel Xeon).", "r²SCAN relaxation in VASP, 128 runs (183 atoms): 1,918 to 6,652 s each on 16 vCPUs (AMD EPYC, Intel Xeon).", "HSE06 single point in VASP, 4 runs (183 atoms): 1,917 to 3,871 s each on 16 vCPUs (AMD EPYC)."]}